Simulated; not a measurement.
{"series": "Ge on In in InGaZnO₄", "what_changes": "the dopant's concentration, and with it the shape of its ordered array", "about": "These values are gathered from the members' own records, and the series may have further members that aren't given here. A pair of members is compared in the methods that have both. The methods disagree on it if two put it in opposite orders, each by more than any stated margin, and it's otherwise too close to tell if one is within that margin. Signs are counted likewise. A percentage is null where the mean size is within the margin. Agreement between methods doesn't show that they're right.", "quantities": [{"quantity": "free electrons for each dopant, with holes negative", "methods_and_checks": ["Plane-wave PAW calculations in VASP 6.6.1 (our patched build) of ordered supercells with the undoped lattice, on r²SCAN's structures (with rVV10 in a layered host), with no spin–orbit coupling. Our own script unfolds their bands onto the host's."], "members": [{"member": "4% of the In sites (4.9×10²⁰ cm⁻³)", "r²SCAN": 1.0, "LAK": 1.0}, {"member": "6.25% of the In sites (7.7×10²⁰ cm⁻³)", "r²SCAN": 1.0, "TASK": 1.0, "LAK": 1.0}, {"member": "11.1% of the In sites (1.4×10²¹ cm⁻³)", "HSE06": 1.0, "r²SCAN": 1.0, "TASK": 1.0, "LAK": 1.0}, {"member": "25% of the In sites (3.1×10²¹ cm⁻³)", "HSE06": 1.0, "r²SCAN": 1.0, "TASK": 1.0, "LAK": 1.0}], "agreement": {"margin": 0.15, "all methods": {"on_each_member's_sign": {"agree": 4, "disagree": 0}, "on_each_pair's_order": {"agree": 0, "disagree": 0, "too_close_to_tell": 6}}, "LAK against r²SCAN": {"on_each_member's_sign": {"agree": 4, "disagree": 0}, "on_each_pair's_order": {"agree": 0, "disagree": 0, "too_close_to_tell": 6}, "mean_difference": 0.0, "mean_absolute_difference_as_percent_of_the_mean_size": 0.0, "mean_absolute_difference_in_changes_between_members_as_percent_of_their_mean_size": null}, "TASK against r²SCAN": {"on_each_member's_sign": {"agree": 3, "disagree": 0}, "on_each_pair's_order": {"agree": 0, "disagree": 0, "too_close_to_tell": 3}, "mean_difference": 0.0, "mean_absolute_difference_as_percent_of_the_mean_size": 0.0, "mean_absolute_difference_in_changes_between_members_as_percent_of_their_mean_size": null}, "HSE06 against r²SCAN": {"on_each_member's_sign": {"agree": 2, "disagree": 0}, "on_each_pair's_order": {"agree": 0, "disagree": 0, "too_close_to_tell": 1}, "mean_difference": 0.0, "mean_absolute_difference_as_percent_of_the_mean_size": 0.0, "mean_absolute_difference_in_changes_between_members_as_percent_of_their_mean_size": null}}}, {"quantity": "the change in the gap between the host's band edges, at the undoped lattice, in eV", "methods_and_checks": ["Plane-wave PAW calculations in VASP 6.6.1 (our patched build) of ordered supercells with the undoped lattice, on r²SCAN's structures (with rVV10 in a layered host), with no spin–orbit coupling. Our own script unfolds their bands onto the host's. None of these functionals has the carriers' dynamical screening, which narrows a real doped crystal's gap, and only the hybrid has part of their exchange. The gap's narrowing by carriers missed our check: for Si in β-Ga₂O₃ and Zn in GaAs, HSE06 gave only about 12% of that inferred from measurements, and the meta-GGAs about 5%. For 11 isovalent dopants in tetrahedral hosts and In₂O₃, HSE06's change of gap, with the lattice free, always had the measured sign, and a median error of 0.02 eV, or 18% (15 to 34% in the meta-GGAs). It missed our check on the differences between one host's dopants. The array's shape matters. For 147 dopants in two shapes of cell, scaled to one concentration, r²SCAN's change of gap differed by a median of 0.012 eV (28% of it), and for one in ten by over 0.04 eV, or more than its own size. The edges are the host's own, at 0.33 of the way from Γ to Z and at Γ, and each is the mean of any states that the dopant splits, at one k-point of the cell. Its own states, a split-off one or another valley may lie further into the gap."], "members": [{"member": "4% of the In sites (4.9×10²⁰ cm⁻³)", "r²SCAN": -0.067, "LAK": -0.065}, {"member": "6.25% of the In sites (7.7×10²⁰ cm⁻³)", "r²SCAN": -0.105, "TASK": -0.138, "LAK": -0.101}, {"member": "11.1% of the In sites (1.4×10²¹ cm⁻³)", "HSE06": -0.315, "r²SCAN": -0.183, "TASK": -0.228, "LAK": -0.176}, {"member": "25% of the In sites (3.1×10²¹ cm⁻³)", "HSE06": -0.645, "r²SCAN": -0.382, "TASK": -0.469, "LAK": -0.369}], "agreement": {"margin": 0.01, "all methods": {"on_each_member's_sign": {"agree": 4, "disagree": 0}, "on_each_pair's_order": {"agree": 6, "disagree": 0}}, "LAK against r²SCAN": {"on_each_member's_sign": {"agree": 4, "disagree": 0}, "on_each_pair's_order": {"agree": 6, "disagree": 0}, "mean_difference": 0.0065, "mean_absolute_difference_as_percent_of_the_mean_size": 3.5, "mean_absolute_difference_in_changes_between_members_as_percent_of_their_mean_size": 3.5}, "TASK against r²SCAN": {"on_each_member's_sign": {"agree": 3, "disagree": 0}, "on_each_pair's_order": {"agree": 3, "disagree": 0}, "mean_difference": -0.055, "mean_absolute_difference_as_percent_of_the_mean_size": 24.6, "mean_absolute_difference_in_changes_between_members_as_percent_of_their_mean_size": 19.5}, "HSE06 against r²SCAN": {"on_each_member's_sign": {"agree": 2, "disagree": 0}, "on_each_pair's_order": {"agree": 1, "disagree": 0}, "mean_difference": -0.198, "mean_absolute_difference_as_percent_of_the_mean_size": 69.9, "mean_absolute_difference_in_changes_between_members_as_percent_of_their_mean_size": 65.8}}}, {"quantity": "the change in the gap once the lattice is free, in eV", "methods_and_checks": ["Plane-wave PAW calculations in VASP 6.6.1 (our patched build) of ordered supercells with the undoped lattice, on r²SCAN's structures (with rVV10 in a layered host), with no spin–orbit coupling. Our own script unfolds their bands onto the host's. None of these functionals has the carriers' dynamical screening, which narrows a real doped crystal's gap, and only the hybrid has part of their exchange. The gap's narrowing by carriers missed our check: for Si in β-Ga₂O₃ and Zn in GaAs, HSE06 gave only about 12% of that inferred from measurements, and the meta-GGAs about 5%. For 11 isovalent dopants in tetrahedral hosts and In₂O₃, HSE06's change of gap, with the lattice free, always had the measured sign, and a median error of 0.02 eV, or 18% (15 to 34% in the meta-GGAs). It missed our check on the differences between one host's dopants. The array's shape matters. For 147 dopants in two shapes of cell, scaled to one concentration, r²SCAN's change of gap differed by a median of 0.012 eV (28% of it), and for one in ten by over 0.04 eV, or more than its own size. The edges are the host's own, at 0.33 of the way from Γ to Z and at Γ, and each is the mean of any states that the dopant splits, at one k-point of the cell. Its own states, a split-off one or another valley may lie further into the gap. To that is added the undoped host's change of gap, in r²SCAN, under the strain that would free the doped cell."], "members": [{"member": "4% of the In sites (4.9×10²⁰ cm⁻³)", "r²SCAN": -0.063, "LAK": -0.06}, {"member": "6.25% of the In sites (7.7×10²⁰ cm⁻³)", "r²SCAN": -0.097, "TASK": -0.13, "LAK": -0.093}, {"member": "11.1% of the In sites (1.4×10²¹ cm⁻³)", "HSE06": -0.3, "r²SCAN": -0.168, "TASK": -0.213, "LAK": -0.161}, {"member": "25% of the In sites (3.1×10²¹ cm⁻³)", "HSE06": -0.606, "r²SCAN": -0.343, "TASK": -0.429, "LAK": -0.33}], "agreement": {"margin": 0.01, "all methods": {"on_each_member's_sign": {"agree": 4, "disagree": 0}, "on_each_pair's_order": {"agree": 6, "disagree": 0}}, "LAK against r²SCAN": {"on_each_member's_sign": {"agree": 4, "disagree": 0}, "on_each_pair's_order": {"agree": 6, "disagree": 0}, "mean_difference": 0.00675, "mean_absolute_difference_as_percent_of_the_mean_size": 4.0, "mean_absolute_difference_in_changes_between_members_as_percent_of_their_mean_size": 3.6}, "TASK against r²SCAN": {"on_each_member's_sign": {"agree": 3, "disagree": 0}, "on_each_pair's_order": {"agree": 3, "disagree": 0}, "mean_difference": -0.0547, "mean_absolute_difference_as_percent_of_the_mean_size": 27.0, "mean_absolute_difference_in_changes_between_members_as_percent_of_their_mean_size": 21.5}, "HSE06 against r²SCAN": {"on_each_member's_sign": {"agree": 2, "disagree": 0}, "on_each_pair's_order": {"agree": 1, "disagree": 0}, "mean_difference": -0.197, "mean_absolute_difference_as_percent_of_the_mean_size": 77.3, "mean_absolute_difference_in_changes_between_members_as_percent_of_their_mean_size": 74.9}}}, {"quantity": "the Fermi level's depth into the conduction band, in eV", "methods_and_checks": ["Plane-wave PAW calculations in VASP 6.6.1 (our patched build) of ordered supercells with the undoped lattice, on r²SCAN's structures (with rVV10 in a layered host), with no spin–orbit coupling. Our own script unfolds their bands onto the host's. The rise of the absorption edge, or of the Fermi level over the valence edge, missed our check: for 10 donors in oxides and GaN, HSE06's was always above the measured one, by a median of 0.24 eV, or 82%, and the meta-GGAs' by 0.23 to 0.29 eV. It had the right order in 39 of the 41 pairs of one lab's samples that differ by over 0.05 eV. Between two shapes of cell, for 120 donors and acceptors in r²SCAN, the dopant's effect on the Fermi level differed by a median of 0.006 eV (2% of its depth), and for one in ten by over 0.04 eV (9%). Its effect on the mass differed by under 4% of the mass for nine in ten."], "members": [{"member": "4% of the In sites (4.9×10²⁰ cm⁻³)", "r²SCAN": 0.785, "LAK": 0.759}, {"member": "6.25% of the In sites (7.7×10²⁰ cm⁻³)", "r²SCAN": 0.997, "TASK": 0.913, "LAK": 0.967}, {"member": "11.1% of the In sites (1.4×10²¹ cm⁻³)", "HSE06": 1.369, "r²SCAN": 1.343, "TASK": 1.252, "LAK": 1.311}, {"member": "25% of the In sites (3.1×10²¹ cm⁻³)", "HSE06": 2.123, "r²SCAN": 2.005, "TASK": 1.92, "LAK": 1.972}], "agreement": {"margin": 0.03, "all methods": {"on_each_member's_sign": {"agree": 4, "disagree": 0}, "on_each_pair's_order": {"agree": 6, "disagree": 0}}, "LAK against r²SCAN": {"on_each_member's_sign": {"agree": 4, "disagree": 0}, "on_each_pair's_order": {"agree": 6, "disagree": 0}, "mean_difference": -0.0302, "mean_absolute_difference_as_percent_of_the_mean_size": 2.4, "mean_absolute_difference_in_changes_between_members_as_percent_of_their_mean_size": 0.6}, "TASK against r²SCAN": {"on_each_member's_sign": {"agree": 3, "disagree": 0}, "on_each_pair's_order": {"agree": 3, "disagree": 0}, "mean_difference": -0.0867, "mean_absolute_difference_as_percent_of_the_mean_size": 6.0, "mean_absolute_difference_in_changes_between_members_as_percent_of_their_mean_size": 0.7}, "HSE06 against r²SCAN": {"on_each_member's_sign": {"agree": 2, "disagree": 0}, "on_each_pair's_order": {"agree": 1, "disagree": 0}, "mean_difference": 0.072, "mean_absolute_difference_as_percent_of_the_mean_size": 4.3, "mean_absolute_difference_in_changes_between_members_as_percent_of_their_mean_size": 13.9}}}, {"quantity": "the electrons' optical mass, in free electron masses", "methods_and_checks": ["Plane-wave PAW calculations in VASP 6.6.1 (our patched build) of ordered supercells with the undoped lattice, on r²SCAN's structures (with rVV10 in a layered host), with no spin–orbit coupling. Our own script unfolds their bands onto the host's. The masses missed our check against measured plasma energies: for 10 pairs of host and dopant, HSE06's median error was 32%, and the meta-GGAs' 19 to 34%. In HSE06, Mo in In₂O₃ got no mass, and counts as a miss. P in Ge was within 1%, Sn in In₂O₃ about 10% too light, C in GaAs 45% too heavy, and Nb in SrTiO₃ 65% too light. Two labs' masses for Al in ZnO themselves differ by a factor of 1.8. Between two shapes of cell, for 120 donors and acceptors in r²SCAN, the dopant's effect on the Fermi level differed by a median of 0.006 eV (2% of its depth), and for one in ten by over 0.04 eV (9%). Its effect on the mass differed by under 4% of the mass for nine in ten."], "members": [{"member": "4% of the In sites (4.9×10²⁰ cm⁻³)", "r²SCAN": 0.357, "LAK": 0.361}, {"member": "6.25% of the In sites (7.7×10²⁰ cm⁻³)", "r²SCAN": 0.396, "TASK": 0.407, "LAK": 0.399}, {"member": "11.1% of the In sites (1.4×10²¹ cm⁻³)", "HSE06": 0.444, "r²SCAN": 0.469, "TASK": 0.477, "LAK": 0.468}, {"member": "25% of the In sites (3.1×10²¹ cm⁻³)", "HSE06": 0.612, "r²SCAN": 0.663, "TASK": 0.657, "LAK": 0.65}], "agreement": {"margin": 0.05, "all methods": {"on_each_member's_sign": {"agree": 4, "disagree": 0}, "on_each_pair's_order": {"agree": 5, "disagree": 0, "too_close_to_tell": 1}}, "LAK against r²SCAN": {"on_each_member's_sign": {"agree": 4, "disagree": 0}, "on_each_pair's_order": {"agree": 5, "disagree": 0, "too_close_to_tell": 1}, "mean_difference": -0.00175, "mean_absolute_difference_as_percent_of_the_mean_size": 1.1, "mean_absolute_difference_in_changes_between_members_as_percent_of_their_mean_size": 5.5}, "TASK against r²SCAN": {"on_each_member's_sign": {"agree": 3, "disagree": 0}, "on_each_pair's_order": {"agree": 3, "disagree": 0}, "mean_difference": 0.00433, "mean_absolute_difference_as_percent_of_the_mean_size": 1.6, "mean_absolute_difference_in_changes_between_members_as_percent_of_their_mean_size": 6.4}, "HSE06 against r²SCAN": {"on_each_member's_sign": {"agree": 2, "disagree": 0}, "on_each_pair's_order": {"agree": 1, "disagree": 0}, "mean_difference": -0.038, "mean_absolute_difference_as_percent_of_the_mean_size": 6.7, "mean_absolute_difference_in_changes_between_members_as_percent_of_their_mean_size": 13.4}}}, {"quantity": "the electrons' optical mass over that of the undoped host's rigid bands with as many, less one, in %", "methods_and_checks": ["Plane-wave PAW calculations in VASP 6.6.1 (our patched build) of ordered supercells with the undoped lattice, on r²SCAN's structures (with rVV10 in a layered host), with no spin–orbit coupling. Our own script unfolds their bands onto the host's. Between two shapes of cell, for 120 donors and acceptors in r²SCAN, the dopant's effect on the Fermi level differed by a median of 0.006 eV (2% of its depth), and for one in ten by over 0.04 eV (9%). Its effect on the mass differed by under 4% of the mass for nine in ten."], "members": [{"member": "4% of the In sites (4.9×10²⁰ cm⁻³)", "r²SCAN": 1.0, "LAK": 1.0}, {"member": "6.25% of the In sites (7.7×10²⁰ cm⁻³)", "r²SCAN": 1.0, "TASK": 1.0, "LAK": 1.0}, {"member": "11.1% of the In sites (1.4×10²¹ cm⁻³)", "HSE06": -2.0, "r²SCAN": 1.0, "TASK": 1.0, "LAK": 1.0}, {"member": "25% of the In sites (3.1×10²¹ cm⁻³)", "HSE06": -3.0, "r²SCAN": 1.0, "TASK": 1.0, "LAK": 1.0}], "agreement": {"margin": 8.0, "all methods": {"on_each_member's_sign": {"agree": 0, "disagree": 0, "too_close_to_tell": 4}, "on_each_pair's_order": {"agree": 0, "disagree": 0, "too_close_to_tell": 6}}, "LAK against r²SCAN": {"on_each_member's_sign": {"agree": 0, "disagree": 0, "too_close_to_tell": 4}, "on_each_pair's_order": {"agree": 0, "disagree": 0, "too_close_to_tell": 6}, "mean_difference": 0.0, "mean_absolute_difference_as_percent_of_the_mean_size": null, "mean_absolute_difference_in_changes_between_members_as_percent_of_their_mean_size": null}, "TASK against r²SCAN": {"on_each_member's_sign": {"agree": 0, "disagree": 0, "too_close_to_tell": 3}, "on_each_pair's_order": {"agree": 0, "disagree": 0, "too_close_to_tell": 3}, "mean_difference": 0.0, "mean_absolute_difference_as_percent_of_the_mean_size": null, "mean_absolute_difference_in_changes_between_members_as_percent_of_their_mean_size": null}, "HSE06 against r²SCAN": {"on_each_member's_sign": {"agree": 0, "disagree": 0, "too_close_to_tell": 2}, "on_each_pair's_order": {"agree": 0, "disagree": 0, "too_close_to_tell": 1}, "mean_difference": -3.5, "mean_absolute_difference_as_percent_of_the_mean_size": null, "mean_absolute_difference_in_changes_between_members_as_percent_of_their_mean_size": null}}}, {"quantity": "the rise of the vertical absorption edge with electrons, at the undoped lattice, in eV", "methods_and_checks": ["Plane-wave PAW calculations in VASP 6.6.1 (our patched build) of ordered supercells with the undoped lattice, on r²SCAN's structures (with rVV10 in a layered host), with no spin–orbit coupling. Our own script unfolds their bands onto the host's. None of these functionals has the carriers' dynamical screening, which narrows a real doped crystal's gap, and only the hybrid has part of their exchange. The rise of the absorption edge, or of the Fermi level over the valence edge, missed our check: for 10 donors in oxides and GaN, HSE06's was always above the measured one, by a median of 0.24 eV, or 82%, and the meta-GGAs' by 0.23 to 0.29 eV. It had the right order in 39 of the 41 pairs of one lab's samples that differ by over 0.05 eV."], "members": [{"member": "4% of the In sites (4.9×10²⁰ cm⁻³)", "r²SCAN": 0.721, "LAK": 0.696}, {"member": "6.25% of the In sites (7.7×10²⁰ cm⁻³)", "r²SCAN": 0.894, "TASK": 0.777, "LAK": 0.868}, {"member": "11.1% of the In sites (1.4×10²¹ cm⁻³)", "HSE06": 1.064, "r²SCAN": 1.168, "TASK": 1.035, "LAK": 1.144}, {"member": "25% of the In sites (3.1×10²¹ cm⁻³)", "HSE06": 1.48, "r²SCAN": 1.625, "TASK": 1.454, "LAK": 1.605}], "agreement": {"margin": 0.03, "all methods": {"on_each_member's_sign": {"agree": 4, "disagree": 0}, "on_each_pair's_order": {"agree": 6, "disagree": 0}}, "LAK against r²SCAN": {"on_each_member's_sign": {"agree": 4, "disagree": 0}, "on_each_pair's_order": {"agree": 6, "disagree": 0}, "mean_difference": -0.0238, "mean_absolute_difference_as_percent_of_the_mean_size": 2.2, "mean_absolute_difference_in_changes_between_members_as_percent_of_their_mean_size": 0.6}, "TASK against r²SCAN": {"on_each_member's_sign": {"agree": 3, "disagree": 0}, "on_each_pair's_order": {"agree": 3, "disagree": 0}, "mean_difference": -0.14, "mean_absolute_difference_as_percent_of_the_mean_size": 11.4, "mean_absolute_difference_in_changes_between_members_as_percent_of_their_mean_size": 7.4}, "HSE06 against r²SCAN": {"on_each_member's_sign": {"agree": 2, "disagree": 0}, "on_each_pair's_order": {"agree": 1, "disagree": 0}, "mean_difference": -0.124, "mean_absolute_difference_as_percent_of_the_mean_size": 8.9, "mean_absolute_difference_in_changes_between_members_as_percent_of_their_mean_size": 9.0}}}, {"quantity": "the lattice's mean linear strain over the dopants' density, in Å³", "methods_and_checks": ["r²SCAN in VASP 6.6.1 (our patched build): the stress of an ordered supercell, relaxed at the undoped lattice, over the host's stiffness. Against measured lattices, for 17 dopants in Si, Ge, diamond, GaAs, GaSb and two oxides, the median error in the strain over the dopants' density was 0.25 Å³, or 9%, with every sign right, which passed our check. In those oxides, Nb's in SrTiO₃ was 1% too large, and Sn's in In₂O₃ 37% too small. It has no layered host."], "members": [{"member": "4% of the In sites (4.9×10²⁰ cm⁻³)", "r²SCAN": -1.57}, {"member": "6.25% of the In sites (7.7×10²⁰ cm⁻³)", "r²SCAN": -1.59}, {"member": "11.1% of the In sites (1.4×10²¹ cm⁻³)", "r²SCAN": -1.59}, {"member": "25% of the In sites (3.1×10²¹ cm⁻³)", "r²SCAN": -1.55}]}]}